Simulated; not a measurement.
{"formula": "RbMnF4·H2O", "space_group": "C2/c", "property": "surface energy and band edges", "of": {"face": "(1 0 -1)", "termination": "H, with HO at 0.21 Å beneath it as cut"}, "method": {"name": "r²SCAN+U (U = 1.7 eV on Mn) on a slab, with HSE06 for the band edges that are marked so", "program": "dft", "known_error": "Magnets with a gap are untested, and on ten faces of other crystals ionisation energies were on average 0.8 eV too low in r²SCAN and 0.4 eV off in HSE06, and up to 1.7 and 1.1 too low. No slab in those tests had a U."}, "notes": ["The slab was started in the crystal's magnetic order, and no other was tried at the face.", "The moments are sizes, for each element's outermost atoms, however deep those lie. Each is within a sphere whose radius is about 0.4 of its atom's shortest bond, so a change in that bond at the face changes the value by that alone.", "The cut breaks 12.1 Rb–F (2.95 to 3.11 Å) and 4.0 O–H (0.98 Å) bonds per nm², for the two new faces together.", "In the slab's middle, the orbitals that have a U started from the crystal's own filling. Near its faces they went on from a thinner slab's, which had started from that too. The free atoms were slightly shaken. The outer ions' other fillings weren't searched, and one may lie lower.", "The slab is bare and stoichiometric. A learned potential (PET-OMat) chose its cut and starting positions, from which r²SCAN+U relaxed it, with its middle held. A reconstruction may have been missed.", "The remaining notes are on the crystal's structure and ground state.", "In our tests on five chlorides and bromides, the gap in r²SCAN with a U was up to 1.5 eV too narrow. We have tested no fluoride, whose gap may be several eV too narrow.", "r²SCAN+U can choose the wrong magnetic order, or give one to a crystal that really has none."], "caution": "Some of these results are doubtful; see the notes after them.", "values": {"surface_energy_J_per_m2": 0.17, "ionisation_energy_eV": 6.45, "electron_affinity_eV": 4.33, "ionisation_energy_hse06_eV": 7.5, "electron_affinity_hse06_eV": 3.7, "gap_at_face_eV": 2.12, "tensile_surface_stress_averaged_over_directions_N_per_m": 0.2, "outer_atoms_move_out_from_slab_middle_A": {"H": -0.1}, "moment_within_spheres_of_topmost_atoms_μB": {"Mn": 3.25}, "their_moment_within_spheres_in_the_crystal_μB": {"Mn": 3.26}}, "structure": {"cell": {"a": 13.771, "b": 6.502, "c": 10.484, "beta": 103.27}, "sites": [["Rb", "8f", 0.0787, 0.2409, 0.4355], ["Mn", "4c", 0.25, 0.25, 0], ["Mn", "4e", 0, 0.7459, 0.25], ["O", "8f", 0.2365, 0.3232, 0.198], ["H", "8f", 0.1819, 0.4174, 0.2008], ["H", "8f", 0.2039, 0.1127, 0.7486], ["F", "8f", 0.0701, 0.4578, 0.6853], ["F", "8f", 0.073, 0.0518, 0.6899], ["F", "8f", 0.1046, 0.2457, 0.9383], ["F", "8f", 0.2503, 0.0216, 0.5381]], "relaxed_in": "r²SCAN+U (U = 1.7 eV on Mn)", "starting_structure": "a calculated one from the Materials Project", "slab": {"atoms": 180, "thickness_A": 23.0, "surface_cell": {"a": 6.5, "b": 15.27, "gamma": 90.0}}}, "ground_state": {"method": "r²SCAN+U", "program": "dft", "energy_above_hull_meV_per_atom": 0, "magnetic_order": "ferrimagnetic"}, "notes_on_the_results": {"notes": ["Relaxing forms new O–H bonds of 0.97 Å in place of severed ones.", "It moves H atoms by up to 1.7 Å, so the values are of a face that has rearranged, and may no longer end as it was cut.", "In HSE06 the crystal and the slab may have their open shells in different states, so its band edges are less sure.", "Another cut of this face gives 0.23 J/m².", "The remaining notes are on the crystal's structure and ground state.", "Its opposed Mn moments are equal, as in an antiferromagnet, and it counts as ferrimagnetic only because no symmetry relates their sites."]}, "run_times": {"this_property": ["The learned potential PET-OMat, first guess at the structure, which DFT may not use (36 atoms): 11 s on 4 vCPUs (AMD EPYC).", "The learned potential PET-OMat, screening and relaxations of candidate slabs, 5 runs: from 10 s (at most 96 atoms) to 17 min (at most 200 atoms, 10 faces) on 16 vCPUs (AMD EPYC), summing to 31 min.", "r²SCAN+U relaxation in a fixed cell, 13 runs (spin-polarised): from 55 s (36 atoms, 48 k-points, 6 steps) to 7.6 min (180 atoms, 6 k-points, cell with vacuum, 7 steps) on 16 vCPUs (AMD EPYC), summing to 44 min.", "r²SCAN+U single point, 18 runs (spin-polarised): from 16 s (36 atoms, 30 k-points) to 6.4 min (180 atoms, 8 k-points, cell with vacuum) on 16 vCPUs (AMD EPYC), summing to 38 min.", "r²SCAN+U single point with band energies, 6 runs (spin-polarised): from 13 s (36 atoms, 24 k-points, bands at 1 k-point) to 11 min (180 atoms, 8 k-points, bands at 17 k-points, cell with vacuum) on 16 vCPUs (AMD EPYC), summing to 46 min.", "HSE06 single point with band energies (36 atoms, 24 k-points, bands at 2 k-points, spin-polarised): 70 s on 16 vCPUs (AMD EPYC).", "HSE06 single point, 5 runs (spin-polarised, cell with vacuum): from 31 min to 53 min (both of those: 108 atoms, 2 k-points) on 32 vCPUs, summing to 3.8 h.", "Together these used 165 vCPU-hours.", "These runs were for 5 cuts of its faces together."]}}